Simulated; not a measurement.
{"formula": "La2CuRhO6", "space_group": "R-3", "property": "effective masses", "method": {"name": "r²SCAN without spin–orbit coupling or phonons, as the bare bands' conductivity masses, averaged over each edge's carriers at 300 K", "program": "The DFT code and BoltzTraP2 26.3.1"}, "notes": ["A carrier's mass is the harmonic mean over directions.", "The distance to the next band is the least at one k-point, among the states within 0.1 eV of the edge.", "A density-of-states mass is that of one band with both spins which would hold as many carriers.", "The moments are held in their order, which a real crystal may have lost at 300 K. Another order, even of nearly the same energy, can halve or double a heavy mass.", "Coordinates of k are in the reciprocal axes of the conventional cell.", "The remaining notes are on the crystal's structure and ground state.", "r²SCAN binds monovalent Cu in oxides too weakly against divalent Cu and the metal, by about 0.1 eV for each Cu atom in our test against measurement. So it makes Cu₂O unstable against CuO and Cu, though the real one is stable.", "r²SCAN can choose the wrong magnetic order, or give one to a crystal that really has none."], "caution": "Some of these results are doubtful; see the notes after them.", "values": {"electron_mass_mₑ": 4.4, "electron_masses_by_direction_mₑ": {"in the ab plane": 4.2, "along c": 4.9}, "electron_density_of_states_mass_mₑ": 9.1, "effective_density_of_conduction_states_at_300_K_per_cm3": 6.9e+20, "conduction_bottom_at": "near k = (0.26, 0.12, 1.47)", "distance_to_the_next_conduction_band_of_its_spin_eV": 0.01, "distance_to_the_conduction_bottom_of_the_other_spin_eV": 1.89, "hole_mass_mₑ": 1.6, "hole_masses_by_direction_mₑ": {"in the ab plane": 1.5, "along c": 2.0}, "hole_density_of_states_mass_mₑ": 3.2, "effective_density_of_valence_states_at_300_K_per_cm3": 1.4e+20, "valence_top_at": "zone-boundary point k = (0.5, 0, 0.5)", "distance_to_the_next_valence_band_of_its_spin_eV": 0.29, "distance_to_the_valence_top_of_the_other_spin_eV": 0.25}, "structure": {"cell": {"a": 5.648, "c": 13.151}, "sites": [["La", "6c", 0, 0, 0.2501], ["Cu", "3a", 0, 0, 0], ["Rh", "3b", 0, 0, 0.5], ["O", "18f", -0.0005, 0.4209, 0.2499]], "relaxed_in": "r²SCAN", "starting_structure": "a calculated one from the Alexandria database"}, "ground_state": {"method": "r²SCAN", "program": "dft", "energy_above_hull_meV_per_atom": 11, "magnetic_order": "ferromagnetic"}, "notes_on_the_results": {"notes": ["HSE06 puts the conduction bottom near k = (0.32, −0.29, 0.64), so the electrons' masses may differ from these.", "The gap of these bands, 0.16 eV, is well under HSE06's, 0.84, but HSE06 can overstate the gaps of such compounds, so either may be the nearer.", "The real crystal may be a metal, without these band edges.", "The remaining notes are on the crystal's structure and ground state.", "Another structure of this formula, one from the Materials Project in space group P2_1/c, lies 11 meV per atom below the crystal.", "Without a U, the gap in r²SCAN of a compound with moments on an open d shell can be several times too narrow.", "The ground state leaves out spin–orbit coupling, which is strong on Rh, and can change or remove the moments, and with them the order and any gap."], "on_the_method": {"known_error": "We have no test on magnets or on bands as narrow as its electrons', whose masses depend strongly on the functional, and whose real carriers often hop as small polarons."}}, "run_times": {"this_property": ["r²SCAN single point with band energies, 5 runs (10 atoms, 7×7×7 k-mesh, spin-polarised): from 10 s (bands at 78 k-points) to 22 s (bands at 320 k-points) on 16 vCPUs (AMD EPYC), summing to 77 s.", "r²SCAN single point with band energies (10 atoms, 7×7×7 k-mesh, bands at 1 k-point, spin-polarised): 19 s on 4 vCPUs (AMD EPYC).", "BoltzTraP2, band interpolation and Boltzmann transport (10 atoms, 6 bands, 607 irreducible k-points): 11 s on 4 vCPUs (AMD EPYC).", "Together these used 23 vCPU-minutes."]}}